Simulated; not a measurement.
{"property": "how strain changes a hop's barrier", "host": "cuprite Cu2O", "formula": "Cu2O", "defect": "an interstitial Ge", "symbol": "Ge_i", "method": "Plane-wave PAW DFT, in a supercell of 120 sites with one k-point away from Γ, Gaussian smearing of 0.01 eV and no symmetry, at 0 K and without vibrations, dispersion or spin–orbit coupling. The starts are the lowest form and the highest saddle of the lowest path for long-range travel that a search with elastic bands had found in r²SCAN, without strain and with an older build. r²SCAN relaxed the atoms to 0.005 eV/Å without strain, and to 0.01 at each strain of the series. The saddle, to twice those forces, came from a minimum-mode search that tested its curvature and order once but not its ends, and was mostly followed by relaxations across that mode and our own Newton steps along it. HSE06 and PBEsol each moved the atoms again, without strain. Each method has its own lattice and elastic constants, and its cutoff's middle is 570 eV in r²SCAN, 510 eV in HSE06 and 510 eV in PBEsol. Each relaxed cell was searched for lower electronic states. A strained one starts from the unstrained structure and magnetic order, so another form may come lower under strain. Dipoles come from the stress less the perfect supercell's, averaged over the defect's own symmetry. Charged formation energies have Kumagai and Oba's correction, with r²SCAN's static permittivity and its slope in the strain. Their dipoles take the band edge's own slope, in place of the program's estimated offset. A barrier is a plain difference of energies.", "known_error": "This kind missed its check against measurements. The main methods missed five measured migration volumes, all small, by 93% of their mean size on average. Only one was in a host with a gap, germanium, where r²SCAN has the right sign but over twice the size. No saddle's anisotropy was checked. A migration volume can depend on the supercell's size, mostly in oxides and Ge. In r²SCAN a larger supercell changed 13 of 77 migration volumes by over 10% and 0.5 Å³, with a median of 19% among those. Ten of them were among the 32 in oxides, and two among the five in Ge.", "definitions": "Strain and stress are positive in tension. The conventional cell's a lies along x and its b in the plane of x and y, and tensors are listed as xx, yy, zz, yz, xz and xy. The elastic dipole is minus the formation energy's slope in the strain, with the atoms' chemical potentials fixed. The relaxation volume is that energy's slope in the pressure, where 1 Å³ is 6.24 meV/GPa. It's the crystal's change of volume at a fixed number of sites. An atom's listed neighbours are only its nearest, and may leave out bonds that are over about a tenth longer. A charged defect's values depend on where its electrons go, and have the Fermi level tied to the valence band's top unless they name the conduction band. Where a strain splits either edge, dipoles and slopes take its mean. The barrier is the saddle's energy over the lowest form's, which needn't lie beside it, and leaves out the defect's formation. The migration dipole is the saddle's less the mean over the lowest form's orientations, and a positive migration volume means that pressure raises the barrier. Under biaxial strain the crystal is a film on the named plane with a free face, and under uniaxial stress a bar along the named direction with free sides, both by linear elasticity. Slopes are for the printed orientation under each equivalent plane or direction. The series takes at each sign the one that lowers the energy most, as if the defect could turn, and does so for the form and the saddle separately, so it gives the easiest copy of this hop, which needn't be enough for long-range travel. The barrier's slopes hold only while a strain splits the lowest form's orientations by less than kT.", "notes": ["In its lowest form the added Ge has taken a site of Cu, and the lattice nearby has made room for the Cu that it ousted.", "The search for this path had a higher r²SCAN barrier in a larger supercell, so the barrier here, and any rate from it, probably depends on the cell's size.", "Another saddle on the path lay within 0.15 eV of this one, and could become the highest under strain.", "Another form lay within 0.15 eV of the lowest, and could fall below it under strain.", "This charge needn't be the stable one at a given Fermi level."], "host_crystal": {"space_group": "Pn-3m", "a_b_c_Å": {"r²SCAN": [4.247, 4.247, 4.247], "HSE06": [4.282, 4.282, 4.282], "PBEsol": [4.224, 4.224, 4.224]}, "volume_per_atom_Å3": {"r²SCAN": 12.77, "HSE06": 13.08, "PBEsol": 12.56}, "bulk_modulus_GPa": {"r²SCAN": 128, "HSE06": 114, "PBEsol": 132}, "elastic_constants_in_r²SCAN_GPa": {"C11": 140, "C12": 122, "C44": 6}, "band_gap_eV": {"r²SCAN": 0.79, "HSE06": 1.97, "PBEsol": 0.56}, "gap_under_pressure_meV_per_GPa": {"r²SCAN": 18.2, "HSE06": 23.9, "PBEsol": 18.3}}, "lowest_form": {"charge": 2, "net_spin_μB": 0, "structure_in_r²SCAN": {"point_group_within_0.1_Å": "1", "in_words": "One Ge has 1 O at 1.89 Å, 1 Cu at 2.34 Å and 2 Cu at 2.58 to 2.60 Å, and lies 0.61 Å from a site of Cu, which in the perfect crystal has 2 neighbours at a mean 1.84 Å. One O has 4 Cu at 1.82 to 1.94 Å, and lies 0.61 Å from a site of O, which in the perfect crystal has 4 neighbours at a mean 1.84 Å. One Cu lies between the sites, with 1 O at 1.94 Å, 1 O at 2.14 Å, 1 Ge at 2.34 Å and 5 Cu at 2.41 to 2.61 Å. The host's other largest moves are Cu by 0.49 Å, Cu by 0.45 Å and Cu by 0.30 Å.", "nearest_atoms_Å": ["O -0.58 -0.94 0.84", "Cu -0.87 0.40 -0.54", "Ge 1.45 0.54 -0.31", "Cu 0.74 -1.80 1.75", "Cu -1.47 0.25 1.92", "Cu -1.50 -2.01 -0.33", "O 2.09 1.68 -1.68", "O -2.33 1.55 -1.59", "Cu -1.35 0.59 -2.89", "Cu -1.32 2.79 -0.61", "Cu 3.10 0.50 1.68", "Cu 2.98 -1.55 -0.47", "Cu -3.48 0.51 -0.55"]}, "Bader_charges_and_volumes_in_r²SCAN": "Ge +0.66 e and 16.8 Å³; O -1.12 e and 10.1 Å³; Cu +0.36 e and 12.8 Å³; the perfect host's Cu +0.57 e and 13.9 Å³; the perfect host's O -1.15 e and 10.5 Å³", "elastic_dipole_eV": {"r²SCAN": [13.9, 13.3, 13.6, -1.4, -0.4, 1.2], "HSE06": [13.9, 13.8, 13.8, -1.1, -1.3, 1.6], "PBEsol": [11.8, 10.6, 11.4, -1.6, 0.9, 0.9]}, "relaxation_volume_Å3": {"r²SCAN": 17.0, "HSE06": 19.5, "PBEsol": 13.7}, "relaxation_volume_with_the_Fermi_level_at_the_conduction_band_Å3": {"r²SCAN": 22.8, "HSE06": 27.1, "PBEsol": 19.6}}, "saddle": {"charge": 2, "net_spin_μB": 0, "structure_in_r²SCAN": {"point_group_within_0.1_Å": "m", "in_words": "One Ge lies between the sites, with 1 O at 2.01 Å and 6 Cu at 2.39 to 2.63 Å. The host's other largest moves are Cu by 0.75 Å, O by 0.44 Å, O by 0.43 Å and Cu by 0.42 Å.", "nearest_atoms_Å": ["Ge 0.00 0.00 0.00", "O -1.37 -1.35 0.58", "Cu -0.29 -0.24 2.36", "Cu 0.16 2.42 -0.64", "Cu 2.42 0.18 -0.65", "Cu -0.23 -2.45 -0.46", "Cu -2.48 -0.21 -0.44", "O 1.33 1.35 -1.69", "Cu 0.19 0.18 -2.62", "Cu 2.36 2.36 -2.79"]}, "Bader_charges_and_volumes_in_r²SCAN": "Ge +0.53 e and 16.6 Å³", "elastic_dipole_eV": {"r²SCAN": [7.7, 7.7, 8.0, -1.4, -1.4, 1.4], "HSE06": [9.6, 9.6, 9.8, -1.2, -1.2, 1.1], "PBEsol": [5.8, 5.8, 6.4, -1.7, -1.7, 1.4]}, "relaxation_volume_Å3": {"r²SCAN": 9.8, "HSE06": 13.6, "PBEsol": 7.3}, "relaxation_volume_with_the_Fermi_level_at_the_conduction_band_Å3": {"r²SCAN": 15.6, "HSE06": 21.2, "PBEsol": 13.2}}, "hop": {"largest_moves_between_its_ends": "Cu by (0.6, 0.6, 0.3) Å and Ge by (-0.2, -0.2, 0.8) Å", "barrier_eV": {"r²SCAN": 0.28, "HSE06": 0.46, "PBEsol": 0.14}, "migration_dipole_eV": {"r²SCAN": [-5.9, -5.9, -5.6, -1.4, -1.4, 1.4], "HSE06": [-4.3, -4.3, -4.1, -1.2, -1.2, 1.1], "PBEsol": [-5.5, -5.5, -4.9, -1.7, -1.7, 1.4]}, "migration_volume_Å3": {"r²SCAN": -7.3, "HSE06": -6.0, "PBEsol": -6.5}, "slopes_of_the_barrier": {"meV_per_%_of_biaxial_strain": {"(0 0 1)": {"r²SCAN": 21, "HSE06": 16, "PBEsol": 23}, "(0 1 0), (1 0 0)": {"r²SCAN": 11, "HSE06": 11, "PBEsol": 8}}, "meV_per_%_of_strain_under_uniaxial_stress": {"[1 1 0]": {"r²SCAN": -18, "HSE06": -9, "PBEsol": -21}, "[1 0 1], [0 1 1]": {"r²SCAN": 25, "HSE06": 20, "PBEsol": 29}, "[1 0 -1], [0 1 -1]": {"r²SCAN": -20, "HSE06": -13, "PBEsol": -27}, "[1 -1 0]": {"r²SCAN": 27, "HSE06": 20, "PBEsol": 28}}}, "classical_rates_with_an_assumed_prefactor_of_1e13_per_s": {"at_400_°C": "A method's barrier is under 3 kT, so such a rate doesn't apply."}}, "agreement_of_the_methods": "Each of the defect's volumes and slopes has 3 methods. Of the 11 that aren't close to zero, they agree on every sign, and their range is a median 32% of the largest size.", "series_in_r²SCAN": {"hydrostatic_pressure": {"volume_change_%": [-1.5, 0.0, 1.5], "pressure_GPa": [1.99, 0.0, -1.85], "lowest_form": {"mean_distance_from_Ge_to_its_1_nearest_O_Å": [1.888, 1.888, 1.889]}, "saddle": {"mean_distance_from_Ge_to_its_1_nearest_O_Å": [2.016, 2.011, 2.007]}, "barrier_eV": [0.186, 0.278, 0.36]}, "biaxial_strain_on_(0 0 1)_unless_another_is_named": {"strain_%": [-2.0, -1.0, 0.0, 1.0, 2.0], "stress_GPa": [-0.95, -0.48, 0.0, 0.48, 0.97], "volume_change_per_unit_strain": 0.25, "lowest_form": {"plane": ["(1 0 0)", "(1 0 0)", null, "(0 1 0)", "(0 1 0)"], "mean_distance_from_Ge_to_its_1_nearest_O_Å": [1.884, 1.885, 1.888, 1.89, 1.889]}, "saddle": {"plane": ["(0 0 1)", "(0 0 1)", null, "(0 1 0)", "(0 1 0)"], "mean_distance_from_Ge_to_its_1_nearest_O_Å": [2.035, 2.017, 2.011, 2.013, 2.025]}, "barrier_eV": [0.271, 0.267, 0.278, 0.294, 0.316]}, "uniaxial_stress_along_[1 1 0]_unless_another_is_named": {"strain_%": [-1.0, 0.0, 1.0], "stress_GPa": [-0.2, 0.0, 0.2], "volume_change_per_unit_strain": 0.05, "lowest_form": {"direction": ["[0 1 1]", null, "[1 1 0]"], "mean_distance_from_Ge_to_its_1_nearest_O_Å": [1.888, 1.888, 1.887]}, "saddle": {"direction": ["[1 -1 0]", null, "[1 0 -1]"], "mean_distance_from_Ge_to_its_1_nearest_O_Å": [2.013, 2.011, 2.015]}, "barrier_eV": [0.276, 0.278, 0.278]}}, "run_times": ["r²SCAN relaxation and search for lower states of the perfect supercell, in the DFT code (120 atoms): 319 s on 8 vCPUs (AMD EPYC).", "r²SCAN relaxation and search for lower states, in the DFT code (121 atoms): 777 s on 8 vCPUs (AMD EPYC).", "r²SCAN relaxations and searches for lower states under strain of the perfect supercell, in the DFT code, 8 runs (120 atoms): 534 to 1,272 s each on 8 vCPUs (AMD EPYC, Intel Xeon).", "r²SCAN relaxations and searches for lower states under strain, in the DFT code (121 atoms): 12,849 s on 8 vCPUs (Intel Xeon).", "r²SCAN saddle search and search for lower states, in the DFT code (121 atoms): 1,456 s on 8 vCPUs (AMD EPYC).", "r²SCAN saddle searches and searches for lower states under strain, in the DFT code (121 atoms): 12,145 s on 8 vCPUs (Intel Xeon).", "HSE06 relaxation and search for lower states of the perfect supercell, in the DFT code (120 atoms): 37 s on one H200.", "HSE06 relaxation and search for lower states, in the DFT code (121 atoms): 47 s on one H100.", "HSE06 saddle search and search for lower states, in the DFT code (121 atoms): 41 s on one H100.", "PBEsol relaxation and search for lower states of the perfect supercell, in the DFT code (120 atoms): 108 s on 8 vCPUs (AMD EPYC).", "PBEsol relaxation and search for lower states, in the DFT code (121 atoms): 215 s on 8 vCPUs (Intel Xeon).", "PBEsol saddle search and search for lower states, in the DFT code (121 atoms): 158 s on 8 vCPUs (AMD EPYC)."]}